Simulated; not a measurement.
{"formula": "C18H17F3N2", "space_group": "P-1", "property": "spin–orbit splittings at the band edges", "method": {"name": "r²SCAN with spin–orbit coupling", "program": "dft", "known_error": "In our tests on 11 semiconductors with no atom heavier than tellurium, r²SCAN's split-off energies were typically 5% under the measured ones (in Carrier and Wei, arXiv:cond-mat/0403409), while its gaps are usually too narrow, and its spin splittings have had only one test against measurement (Sakano et al., arXiv:1205.3005)."}, "notes": ["The bands, and so the gap, were made self-consistent with spin–orbit coupling, with no atom moved.", "The crystal has an inversion, which with time reversal keeps every level twofold, so no band's spins are split.", "Coordinates of k are in the reciprocal axes of the conventional cell.", "The remaining notes are on the crystal's structure and ground state.", "In a crystal of molecules, the gap in r²SCAN+rVV10 was typically 35 to 45% narrower than by G₀W₀ in our tests."], "values": {"r²SCAN_gap_without_the_coupling_eV": 2.93, "r²SCAN_gap_with_the_coupling_eV": 2.93, "valence_top_at": "zone-boundary point k = (0.5, 0, 0)", "conduction_bottom_at": "near k = (0.29, 0.29, 0.17)", "valence_spin_splitting_meV": 0, "valence_spin_splitting_coefficient_α_eV_Å": 0, "conduction_spin_splitting_meV": 0, "conduction_spin_splitting_coefficient_α_eV_Å": 0}, "structure": {"cell": {"a": 8.657, "b": 9.314, "c": 11.24, "alpha": 84.14, "beta": 68.68, "gamma": 64.87}, "sites": [["C", "2i", 0.0245, 0.2796, 0.4175], ["C", "2i", 0.0592, 0.4587, 0.2492], ["C", "2i", 0.0313, 0.6314, 0.6782], ["C", "2i", 0.0393, 0.1625, 0.9238], ["C", "2i", 0.0445, 0.0721, 0.7178], ["C", "2i", 0.1139, 0.142, 0.0183], ["C", "2i", 0.1291, 0.0554, 0.8174], ["C", "2i", 0.1691, 0.282, 0.4429], ["C", "2i", 0.2036, 0.4616, 0.2747], ["C", "2i", 0.2574, 0.3746, 0.3717], ["C", "2i", 0.2327, 0.1863, 0.5461], ["C", "2i", 0.2788, 0.014, 0.0074], ["C", "2i", 0.296, 0.9285, 0.8061], ["C", "2i", 0.3584, 0.9061, 0.4037], ["C", "2i", 0.3706, 0.9071, 0.9005], ["C", "2i", 0.3679, 0.4287, 0.8575], ["C", "2i", 0.4331, 0.7567, 0.3351], ["C", "2i", 0.441, 0.2775, 0.7839], ["H", "2i", -0.0185, 0.475, 0.8273], ["H", "2i", -0.0007, 0.9779, 0.7225], ["H", "2i", 0.0441, 0.7934, 0.5289], ["H", "2i", 0.0753, 0.814, 0.2651], ["H", "2i", 0.043, 0.2265, 0.1004], ["H", "2i", 0.0913, 0.7392, 0.0659], ["H", "2i", 0.1447, 0.6342, 0.6964], ["H", "2i", 0.1846, 0.2637, 0.6307], ["H", "2i", 0.2767, 0.5295, 0.2172], ["H", "2i", 0.3363, -0.0024, 0.0816], ["H", "2i", 0.3697, 0.3774, 0.3917], ["H", "2i", 0.3663, 0.8444, 0.7235], ["H", "2i", 0.3824, 0.134, 0.5123], ["H", "2i", 0.3842, 0.669, 0.3843], ["H", "2i", 0.4032, 0.9971, 0.3563], ["H", "2i", 0.39, 0.1923, 0.8351], ["H", "2i", 0.4994, 0.8069, 0.891], ["N", "2i", 0.1703, 0.0613, 0.5878], ["N", "2i", 0.2398, 0.9269, 0.5198], ["F", "2i", 0.1847, 0.4861, 0.9199], ["F", "2i", 0.3998, 0.5453, 0.785], ["F", "2i", 0.4389, 0.4143, 0.9502]], "relaxed_in": "r²SCAN+rVV10", "starting_structure": "a measured one from the Crystallography Open Database"}, "ground_state": {"method": "r²SCAN+rVV10", "program": "dft", "energy_above_hull_meV_per_atom": 277, "magnetic_order": "none"}, "notes_on_the_results": {"notes": ["Without the coupling, neither edge is a threefold level that lies clear of the other bands, so no split-off energy is given.", "The remaining notes are on the crystal's structure and ground state.", "Its volume ends 9% smaller than in the measured structure from which it began. The calculation leaves out thermal and zero-point expansion."]}, "run_times": {"this_property": ["r²SCAN single point, 2 runs (80 atoms): 7 s (18 k-points) and 21 s (60 k-points) on 16 vCPUs (AMD EPYC).", "r²SCAN single point with band energies, 3 runs (80 atoms, 18 k-points): from 17 s (bands at 15 k-points) to 59 s (bands at 69 k-points) on 16 vCPUs, summing to 1.7 min.", "r²SCAN+SOC single point with band energies (80 atoms, 18 k-points, with a search for the band edges over many further k-points): 31 s on 16 vCPUs (AMD EPYC).", "Together these used 43 vCPU-minutes."]}}